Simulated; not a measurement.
{"formula": "La2PdZn4Si3", "space_group": "P-4m2", "property": "Bader charges", "method": {"name": "r²SCAN, with Bader's analysis of the density", "program": "our DFT code", "known_error": "In our tests on over 100 crystals, our DFT code's and VASP's mean charges of an element differed by 0.01 e in the median, and by about 0.3 e at most, in perchlorates, where our DFT code's match a calculation with all the electrons."}, "notes": ["Sites are numbered by element in the order of the structure's list, and are given only where an element's atoms differ by 0.05 e or more.", "A Bader charge is not an oxidation state: in a salt it's usually smaller, and in an alloy it also counts how the atoms share the space.", "Our own script averages the atoms' charges, and gives any maximum of the density on a bond between two like atoms of a non-metal or metalloid to those atoms.", "Electrons between the atoms, as in an electride, count as an atom's unless the density has a maximum there."], "structure": {"cell": {"a": 4.226, "c": 10.437}, "sites": [["La", "2g", 0, 0.5, 0.2509], ["Pd", "1a", 0, 0, 0], ["Zn", "1c", 0.5, 0.5, 0.5], ["Zn", "1d", 0, 0, 0.5], ["Zn", "2g", 0, 0.5, 0.8696], ["Si", "1b", 0.5, 0.5, 0], ["Si", "2g", 0, 0.5, 0.6353]], "relaxed_in": "r²SCAN", "starting_structure": "a calculated one from the Alexandria database"}, "values": {"mean_charges_e": {"La": 1.51, "Pd": -0.81, "Zn": 0.0, "Si": -0.74}, "charges_of_unlike_sites_e": {"Zn1": 0.05, "Zn2": 0.05, "Zn3": -0.06, "Si1": -0.45, "Si2": -0.88}, "mean_basin_volumes_Å3": {"La": 21.8, "Pd": 20.6, "Zn": 15.0, "Si": 20.8}}, "ground_state": {"method": "r²SCAN", "program": "our DFT code", "energy_above_hull_meV_per_atom": 91, "magnetic_order": "none"}, "run_times": {"this_property": ["Our DFT code, r²SCAN single point with Bader charges (10 atoms, 486 k-points): 61 s on 4 vCPUs (Intel Xeon)."]}}